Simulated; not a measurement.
{"material": "amorphous SiO₂/largely crystalline HfO₂ with an oxide layer of 50% Nb and 50% Ti", "family": "dipole layers between amorphous silica and largely crystalline hafnia", "design": {"dopant": "Nb", "codopant": "Ti", "share": 50}, "added_cations_1e14_per_cm2": {"Nb": 3.63, "Ti": 3.63}, "method": "Learned potentials made this structure. NEP89 quenched the two films, and PET-MAD relaxed them, and then, with every mass set to 25 u, melted the middle of the stack at 5000 K, held it at 3200 K for 4.5 ps, cooled it to 1400 K in 9 ps and then to 100 K, and relaxed it. r²SCAN at 500 eV (PAW, Γ point, dipole correction) then relaxed it for up to 12 steps, towards 0.12 eV/Å. Atoms tagged 0 stayed where the potentials put them, and those tagged 2 moved as one body. The undoped stacks' and crystalline oxides' values were calculated beforehand in the DFT code, with the same PAW files. A threshold shift is the vacuum step of a blank, which is the same stack with a layer of HfO₂, less this stack's.", "check_against_measurements": "This method missed its check: for six elements, differences between mean shifts were 0.32 V off, where 0.25 was allowed and predicting no change gives 0.44. That supports a large change's direction, and not its size. The other quantities are unchecked. No measured shift was compared for Nb. Measured with Ti alone, in other stacks: about +0.25 V for 1 nm of its oxide (Maeng et al., Applied Physics Letters 96, 082905, 2010).", "limits": "There is no silicon channel, gate metal or fixed charge, and the layer was put at the interface by hand. The potentials have no explicit long-range electrostatics. PET-MAD's energies favour large dipoles more than r²SCAN's do, so it probably exaggerates differences between layers. The slab's free faces can set its gap. The melt's height is fixed by an assumed volume for each oxide, which the added thickness mostly repeats.", "note": "This is one small glass. Its step scatters from glass to glass by 0.6 to 1.2 V, depending on the layer, so only the mean of many is a prediction. A state's shares are as the DFT code divides it among the atoms, and another division would give other shares.", "zero_of_the_shifts": "The blank only adds HfO₂ to HfO₂, which should shift nothing, yet its vacuum step lies 0.26 ± 0.05 V from that of the stack with no layer, for an unknown cause. So the zero of these shifts is unsure by about that much, and those from the blank were mostly more negative than the measured ones. This layer's mean shift is negative from the blank and positive from the stack with no layer, so the calculation doesn't show which way it moves a threshold.", "threshold_shift_of_all_cells_V": {"mean": -0.101, "standard_error": 0.06, "cells": 127, "mean_from_the_stack_with_no_layer": 0.162}, "r2SCAN": {"vacuum_step_hafnia_less_silica_eV": -1.032, "slab_gap_eV": 2.294, "highest_filled_state_shares": {"Si": 0.0, "O": 0.95, "Hf": 0.05, "Nb": 0.0, "Ti": 0.0}, "lowest_empty_state_shares": {"Si": 0.0, "O": 0.3, "Hf": 0.02, "Nb": 0.62, "Ti": 0.05}, "threshold_shift_V": -0.129, "largest_force_left_eV_per_angstrom": 0.12, "dopants": {"Nb": {"effective_coordination_number": 4.93, "oxygen_bond_angstrom": 1.94, "share_of_its_oxygens_on_Si": 0.18, "share_of_its_oxygens_on_Hf": 0.65}, "Ti": {"effective_coordination_number": 3.98, "oxygen_bond_angstrom": 1.847, "share_of_its_oxygens_on_Si": 0.2, "share_of_its_oxygens_on_Hf": 0.73}}, "Si_O_Si_bridges": 42, "oxygens_on_one_Si": 12, "O_O_bonds": 0}, "structure_from_the_learned_potentials": {"cell_angstrom": [10.5, 10.5, 30.0], "elements": "Si Si O O Si O Si O Si Si O O O O O O Si O O Si O O Si O O O O O Si O O O O Si O O Si Si O O Si O Si Si O O Si Si O O O O O O Si O O O O O O O Si O O Si O Si Si O O Si O O O O O O Hf O Hf O O O Hf O O O O O O O Hf O O Hf O O O Hf O Hf Hf Hf Hf O Hf O Hf Hf O Hf O O O O O Hf O O Hf Hf O O Hf Hf O O O O O O O O O Hf Hf O O O Hf O Hf Hf Nb O O O O Ti Ti O O Nb O O O O Ti Nb O O O O O O Ti Nb O O", "tags": "01010000111000011101111001001111111001100001110001010110001110011110111022211112211121111122122211112122122121122121211221212111121112221121111211111111111111111111111111", "positions_angstrom": [[4.026, 0.804, 6.353], [8.023, 2.441, 12.625], [7.85, 9.579, 5.507], [7.682, 6.582, 10.317], [6.425, 9.243, 6.265], [7.815, 1.216, 8.721], [9.622, 6.257, 6.182], [5.628, 2.714, 9.0], [4.331, 7.796, 10.983], [2.847, 2.328, 10.769], [9.332, 5.68, 12.082], [0.784, 2.546, 5.662], [5.471, 4.987, 5.713], [0.204, 5.222, 5.482], [9.85, 6.064, 7.801], [5.342, 7.56, 9.727], [6.689, 1.758, 9.786], [1.682, 10.269, 9.941], [6.724, 6.075, 7.774], [6.39, 6.37, 9.356], [10.152, 4.396, 9.853], [3.617, 3.747, 10.573], [10.136, 4.404, 11.481], [9.876, 7.841, 5.835], [8.093, 5.905, 5.673], [4.687, 9.173, 11.726], [2.8, 4.302, 5.601], [1.184, 4.244, 7.675], [8.072, 6.667, 11.906], [5.95, 0.399, 10.256], [1.462, 6.167, 9.564], [2.429, 2.094, 9.229], [6.294, 3.712, 19.962], [4.67, 3.982, 9.318], [5.662, 5.064, 9.944], [3.598, 0.368, 7.886], [8.024, 10.09, 8.63], [1.428, 7.37, 10.651], [4.282, 6.653, 12.153], [4.524, 2.376, 6.197], [1.084, 0.961, 5.965], [5.212, 10.276, 5.881], [9.383, 9.387, 6.077], [9.382, 9.043, 11.043], [9.42, 3.166, 12.23], [3.863, 1.255, 11.415], [1.238, 4.073, 6.063], [2.177, 0.593, 8.675], [4.113, 4.438, 7.854], [5.862, 0.552, 12.958], [6.049, 7.687, 5.866], [2.865, 8.003, 10.347], [2.629, 0.649, 5.485], [8.199, 9.39, 10.04], [8.159, 10.421, 17.377], [6.734, 9.429, 7.867], [9.28, 9.691, 7.682], [1.032, 0.646, 7.553], [7.257, 2.407, 11.173], [1.469, 1.873, 11.577], [1.364, 7.137, 12.293], [10.432, 10.447, 5.384], [4.257, 4.004, 6.297], [4.714, 10.485, 15.798], [6.866, 6.334, 12.936], [1.124, 0.289, 11.385], [10.041, 10.468, 11.481], [0.467, 5.274, 8.695], [5.086, 0.213, 11.605], [8.684, 8.164, 12.209], [1.822, 9.82, 12.458], [6.55, 6.152, 6.18], [5.497, 9.846, 23.804], [7.963, 8.427, 22.462], [2.948, 9.969, 23.917], [1.799, 6.987, 14.65], [8.355, 5.884, 15.671], [7.085, 9.268, 20.159], [0.544, 3.334, 16.393], [10.47, 9.997, 23.96], [9.799, 1.423, 23.608], [2.769, 8.193, 17.234], [0.194, 1.385, 21.828], [0.644, 8.076, 19.096], [9.566, 4.76, 23.475], [0.063, 8.178, 10.338], [7.543, 4.042, 17.766], [0.17, 8.242, 21.847], [2.652, 3.181, 20.156], [0.326, 4.861, 21.9], [3.059, 6.627, 23.845], [7.987, 4.575, 22.291], [6.112, 2.496, 18.378], [0.563, 3.086, 23.754], [8.432, 6.452, 23.935], [6.719, 10.031, 22.234], [4.838, 7.652, 14.747], [3.147, 5.638, 16.696], [5.275, 5.21, 21.781], [8.047, 4.699, 19.665], [5.527, 1.37, 21.999], [1.576, 6.531, 17.854], [4.202, 8.309, 23.356], [1.892, 3.082, 22.228], [9.561, 0.752, 15.059], [2.715, 8.336, 21.942], [1.604, 10.032, 22.311], [7.583, 0.156, 15.817], [4.254, 1.123, 23.608], [10.221, 1.453, 19.704], [7.974, 6.608, 20.676], [9.624, 8.102, 23.512], [0.372, 6.512, 23.816], [5.391, 8.289, 21.7], [2.792, 4.874, 22.001], [3.669, 9.18, 19.658], [5.78, 1.813, 24.616], [4.159, 4.958, 20.006], [2.529, 0.48, 17.337], [8.65, 3.032, 24.316], [6.928, 6.401, 22.418], [7.503, 4.109, 15.726], [8.038, 0.942, 22.887], [0.805, 2.329, 18.183], [4.322, 5.01, 23.51], [2.051, 9.477, 18.705], [4.289, 3.82, 18.178], [1.639, 0.603, 19.827], [2.536, 6.07, 19.615], [3.478, 3.087, 23.679], [1.01, 1.454, 15.055], [0.118, 7.452, 16.582], [9.181, 3.138, 19.98], [5.551, 6.839, 23.792], [2.732, 1.218, 22.087], [1.686, 6.536, 22.247], [6.008, 1.211, 14.777], [9.506, 10.171, 19.936], [6.01, 4.365, 24.296], [0.519, 4.91, 17.483], [8.94, 8.266, 19.763], [8.919, 6.399, 18.526], [5.405, 8.32, 19.53], [6.839, 2.88, 23.377], [2.86, 0.989, 15.473], [5.492, 8.49, 17.473], [10.252, 9.393, 14.437], [1.184, 4.536, 11.989], [5.355, 6.369, 19.369], [8.969, 7.109, 16.866], [5.206, 6.232, 13.756], [2.713, 2.863, 16.522], [4.031, 1.967, 14.459], [2.849, 2.211, 18.551], [9.697, 0.389, 17.118], [7.079, 3.094, 13.835], [8.268, 8.807, 17.761], [5.937, 2.658, 16.3], [4.12, 4.352, 16.174], [1.918, 5.413, 13.536], [7.386, 0.941, 18.351], [9.203, 2.805, 15.705], [4.47, 1.357, 18.833], [5.674, 5.118, 15.41], [0.975, 4.404, 14.688], [3.647, 4.884, 14.048], [4.303, 8.659, 16.214], [1.328, 8.647, 13.891], [8.462, 1.098, 13.432], [2.563, 9.591, 14.935]]}, "structure_after_r2SCAN": {"cell_angstrom": [10.5, 10.5, 30.0], "elements": "Si Si O O Si O Si O Si Si O O O O O O Si O O Si O O Si O O O O O Si O O O O Si O O Si Si O O Si O Si Si O O Si Si O O O O O O Si O O O O O O O Si O O Si O Si Si O O Si O O O O O O Hf O Hf O O O Hf O O O O O O O Hf O O Hf O O O Hf O Hf Hf Hf Hf O Hf O Hf Hf O Hf O O O O O Hf O O Hf Hf O O Hf Hf O O O O O O O O O Hf Hf O O O Hf O Hf Hf Nb O O O O Ti Ti O O Nb O O O O Ti Nb O O O O O O Ti Nb O O", "tags": "01010000111000011101111001001111111001100001110001010110001110011110111022211112211121111122122211112122122121122121211221212111121112221121111211111111111111111111111111", "positions_angstrom": [[4.026, 0.804, 6.353], [8.175, 2.594, 12.502], [7.85, 9.579, 5.507], [7.813, 6.588, 10.2], [6.425, 9.243, 6.265], [7.815, 1.216, 8.721], [9.622, 6.257, 6.182], [5.628, 2.714, 9.0], [4.338, 7.812, 10.953], [2.9, 2.317, 10.766], [9.468, 5.684, 12.017], [0.784, 2.546, 5.662], [5.471, 4.987, 5.713], [0.204, 5.222, 5.482], [9.85, 6.064, 7.801], [5.414, 7.561, 9.76], [6.716, 1.785, 9.771], [1.714, 10.285, 9.957], [6.724, 6.075, 7.774], [6.444, 6.372, 9.352], [10.213, 4.364, 9.831], [3.667, 3.738, 10.572], [10.328, 4.434, 11.445], [9.876, 7.841, 5.835], [8.093, 5.905, 5.673], [4.715, 9.172, 11.717], [2.8, 4.302, 5.601], [1.184, 4.244, 7.675], [8.238, 6.684, 11.772], [5.997, 0.424, 10.251], [1.444, 6.225, 9.522], [2.435, 2.094, 9.237], [6.803, 4.011, 19.733], [4.702, 3.998, 9.313], [5.708, 5.07, 9.941], [3.598, 0.368, 7.886], [8.024, 10.09, 8.63], [1.445, 7.436, 10.601], [4.213, 6.636, 12.103], [4.524, 2.376, 6.197], [1.084, 0.961, 5.965], [5.212, 10.276, 5.881], [9.383, 9.387, 6.077], [9.442, 9.114, 11.03], [9.644, 3.165, 12.167], [3.917, 1.242, 11.411], [1.238, 4.073, 6.063], [2.177, 0.593, 8.675], [4.113, 4.438, 7.854], [5.99, 0.546, 12.898], [6.049, 7.687, 5.866], [2.9, 8.03, 10.271], [2.629, 0.649, 5.485], [8.226, 9.433, 10.056], [8.544, 10.702, 17.257], [6.734, 9.429, 7.867], [9.28, 9.691, 7.682], [1.032, 0.646, 7.553], [7.379, 2.49, 11.085], [1.551, 1.87, 11.617], [1.38, 7.17, 12.23], [10.432, 10.447, 5.384], [4.257, 4.004, 6.297], [5.041, 10.7, 15.61], [6.99, 6.326, 12.723], [1.176, 0.297, 11.409], [10.074, 10.541, 11.492], [0.467, 5.274, 8.695], [5.146, 0.206, 11.597], [8.791, 8.171, 12.169], [1.832, 9.776, 12.455], [6.55, 6.152, 6.18], [5.943, 10.239, 23.43], [8.409, 8.82, 22.087], [3.393, 10.363, 23.543], [2.418, 7.103, 14.415], [8.748, 6.202, 15.473], [7.526, 9.662, 19.864], [0.945, 3.564, 16.137], [10.916, 10.391, 23.586], [10.245, 1.816, 23.233], [3.262, 8.424, 16.989], [0.634, 1.839, 21.479], [1.058, 8.434, 18.698], [10.012, 5.154, 23.1], [0.104, 8.274, 10.275], [7.964, 4.35, 17.51], [0.54, 8.534, 21.411], [3.026, 3.532, 19.827], [0.746, 5.276, 21.515], [3.504, 7.02, 23.471], [8.433, 4.968, 21.916], [6.546, 2.803, 18.177], [1.008, 3.479, 23.38], [8.878, 6.846, 23.561], [7.164, 10.424, 21.86], [5.23, 7.906, 14.483], [3.574, 5.893, 16.534], [5.718, 5.589, 21.41], [8.525, 5.002, 19.376], [5.972, 1.764, 21.624], [1.964, 6.824, 17.563], [4.648, 8.702, 22.982], [2.338, 3.475, 21.854], [9.849, 1.011, 14.904], [3.161, 8.73, 21.567], [2.049, 10.426, 21.937], [7.922, 0.393, 15.73], [4.7, 1.516, 23.234], [10.659, 1.731, 19.406], [8.255, 6.997, 20.202], [10.07, 8.495, 23.138], [0.818, 6.906, 23.442], [5.854, 8.58, 21.349], [3.238, 5.268, 21.626], [4.308, 9.51, 19.321], [6.225, 2.206, 24.242], [4.541, 5.33, 19.7], [2.971, 0.777, 17.182], [9.095, 3.426, 23.942], [7.374, 6.794, 22.044], [7.88, 4.401, 15.5], [8.484, 1.336, 22.512], [1.324, 2.563, 17.954], [4.767, 5.403, 23.136], [2.623, 9.735, 18.481], [4.733, 4.092, 17.944], [1.957, 0.595, 19.775], [2.892, 6.464, 19.357], [3.924, 3.48, 23.305], [1.332, 1.673, 14.907], [0.624, 7.764, 16.048], [9.653, 3.437, 19.636], [5.996, 7.232, 23.418], [3.178, 1.612, 21.713], [2.131, 6.93, 21.873], [6.41, 1.408, 14.595], [9.852, 10.516, 19.733], [6.456, 4.759, 23.922], [0.986, 5.161, 17.187], [9.518, 8.6, 19.562], [9.576, 6.68, 18.202], [5.984, 8.58, 19.211], [7.285, 3.273, 23.002], [3.208, 1.209, 15.266], [6.082, 8.724, 17.139], [10.39, 9.639, 14.389], [1.387, 4.604, 11.866], [5.713, 6.64, 18.951], [9.454, 7.43, 16.581], [5.441, 6.357, 13.659], [3.145, 3.119, 16.26], [4.37, 2.138, 14.237], [3.352, 2.562, 18.254], [10.048, 0.786, 16.97], [7.281, 3.375, 13.646], [8.783, 9.09, 17.566], [6.328, 2.918, 16.088], [4.512, 4.612, 15.935], [2.354, 5.595, 13.246], [7.773, 1.244, 18.2], [9.566, 3.125, 15.436], [4.907, 1.665, 18.654], [6.076, 5.445, 15.287], [1.447, 4.616, 14.48], [4.06, 4.959, 13.974], [4.791, 8.873, 15.994], [1.484, 8.723, 14.02], [8.45, 1.264, 13.422], [2.755, 9.819, 14.812]]}, "run_times": ["melt and quench of 2 cells with the learned potential PET-MAD, 64 runs (170 atoms): 3,146 to 6,176 s each on 4 vCPUs (AMD EPYC, Intel Xeon).", "r²SCAN relaxation, 128 runs (170 atoms): 121 to 944 s each on 16 vCPUs (AMD EPYC, Intel Xeon).", "HSE06 single point, 4 runs (170 atoms): 525 to 1,645 s each on 16 vCPUs (AMD EPYC, Intel Xeon)."]}